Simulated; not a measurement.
{"molecule": "Ag(MeCp)", "what": "The cross section and rate for the ionisation of (methylcyclopentadienyl)silver by electrons, with its polarisability, in the gas", "formula": "C6H7Ag", "ligands": {"MeCp": "methylcyclopentadienyl"}, "about": "Each species is calculated as one molecule in vacuum, in its lowest form found. Molecules are chosen to fill series, and some have never been made.", "series": ["The ions of M(MeCp), in the gas", "The ions of AgX, in the gas"], "method": {"structure": "The lowest form found of the neutral, a singlet, from starts that the learned potential OrbMol-v2 proposed. It was relaxed in ωB97X-D3(BJ), in PySCF.", "cross_section": "The binary-encounter-Bethe (BEB) model of Kim and Rudd (Phys. Rev. A 50, 3954), a formula with no fitted constant, on the binding and kinetic energies of Hartree–Fock orbitals from PySCF 2.15.1. Those are in def2-TZVP. The level with the largest share (81%) of the orbital that ωB97X-D3(BJ)'s ion lacks is moved to ωB97M-V's vertical ionisation energy, as is any that lies above that, and the others keep Hartree–Fock's energies, which are often too deep. The rates depend strongly on those levels, so they're rougher than the peak. It's the total over all the ions that a collision gives, but leaves out excitation followed by autoionisation. Orbitals of like energies are listed together. Atoms beyond Ne have that basis uncontracted, and SBKJC core potentials, after Huo and Kim (Chem. Phys. Lett. 319, 576). Ionisation from those cores is left out.", "on_G₀W₀'s_levels": "The same sum, on ωB97X-D3(BJ)'s orbitals in that basis, with their binding energies from PySCF's G₀W₀ (density-fitted, by analytic continuation), and with no level moved. Each estimates a band of the photoelectron spectrum, without spin–orbit coupling, though beyond about 20 eV a real band often breaks up into satellites. Levels that DFT puts deeper than 40 eV only keep DFT's energies, and are marked so. A level's make-up is Löwdin's, in the free atoms' orbitals.", "dipole_and_polarisability": "ωB97M-V without its VV10 term, in PySCF, with all electrons in x2c-TZVPPall and diffuse functions. The polarisability is the electronic part alone, from the dipole in small static fields."}, "checks_against_measurements": ["On 1 measured peak cross section of a transition metal's compound, BEB on Hartree–Fock's levels is off by 0.30 Å² (2.0%), but that is too few to judge. BEB on G₀W₀'s levels is off by 9.7%.", "The rates, and the cross sections away from the peak, aren't checked.", "On 23 measured first photoelectron bands of transition metals' compounds (mostly closed shells), G₀W₀ is off by a mean of 0.25 eV (2.6%) and at most 0.7 eV, which passes the limit of 5% that was set beforehand. Their deeper levels aren't checked.", "On 16 measured polarisabilities (of hydrides, halides, three metallocenes and OsO4), ωB97M-V is off by a mean of 0.31 Å³ (3.6%), which passes the limit of 6% that was set beforehand, as do its trends. It had no case like this one, so this counts as unchecked."], "vertical_ionisation_energy_eV": {"ωB97M-V": 7.18, "PBE0-D3(BJ)": 7.2, "r²SCAN-D4": 7.19, "B2GP-PLYP-D3(BJ)": 7.33, "CCSD(T)": 7.4}, "Hartree–Fock_orbitals_[binding_eV,kinetic_eV,electrons]": [[7.0, 30.3, 2, "moved to the ionisation energy"], [7.2, 29.5, 2], [12.2, 31.9, 2], [12.6, 37.5, 2], [12.8, 42.0, 2], [13.2, 49.4, 2], [13.8, 38.9, 2], [14.5, 75.3, 2], [14.6, 88.4, 4], [14.8, 71.3, 2], [14.9, 49.2, 4], [15.4, 58.7, 2], [17.4, 31.2, 2], [18.6, 33.6, 2], [19.4, 35.4, 2], [23.4, 39.1, 2], [24.9, 40.9, 2], [26.6, 37.3, 2], [30.5, 38.0, 2], [75.0, 75.6, 6], [116.7, 50.6, 2], [304.6, 435.9, 12]], "BEB_cross_section_Å²": {"8 eV": 0.471, "10 eV": 1.69, "12 eV": 2.72, "15 eV": 4.65, "20 eV": 8.68, "30 eV": 14.4, "50 eV": 19.0, "70 eV": 19.9, "100 eV": 19.3, "200 eV": 15.5, "500 eV": 9.21, "1000 eV": 5.62}, "its_peak": {"eV": 72, "Å²": 19.9}, "BEB_rate_coefficient_for_Maxwellian_electrons_m³_per_s": {"kT = 2 eV": {"value": 1.7e-15, "with_the_methods'_highest_and_lowest_ionisation_energies": [1.5e-15, 1.7e-15]}, "kT = 3 eV": {"value": 8.5e-15, "with_the_methods'_highest_and_lowest_ionisation_energies": [7.8e-15, 8.5e-15]}, "kT = 5 eV": {"value": 3.8e-14, "with_the_methods'_highest_and_lowest_ionisation_energies": [3.6e-14, 3.8e-14]}, "kT = 10 eV": {"value": 1.6e-13, "with_the_methods'_highest_and_lowest_ionisation_energies": [1.5e-13, 1.6e-13]}}, "on_G₀W₀'s_levels": {"G₀W₀_levels_[binding_eV,kinetic_eV,electrons,make-up]": [[7.2, 32.7, 2, "85% C 2p"], [7.4, 32.2, 2, "89% C 2p"], [11.3, 48.0, 2, "57% C 2p, 29% Ag 4d"], [11.4, 42.2, 2, "68% C 2p"], [11.6, 48.3, 2, "71% C 2p"], [11.8, 60.1, 2, "46% C 2p, 38% Ag 4d"], [12.4, 87.8, 4, "92% Ag 4d"], [12.5, 67.5, 4, "55% Ag 4d, 34% C 2p"], [12.9, 61.4, 2, "50% Ag 4d, 35% C 2p"], [13.4, 44.8, 2, "47% C 2p, 29% Ag 4d"], [13.8, 33.8, 2, "66% C 2p"], [13.9, 29.8, 2, "61% C 2p, 31% H 1s"], [15.8, 32.5, 2, "63% C 2p, 21% H 1s"], [16.6, 32.9, 2, "54% C 2p, 24% H 1s"], [17.2, 35.9, 2, "49% C 2p, 24% C 2s"], [20.4, 40.0, 2, "46% C 2s, 30% C 2p"], [21.3, 41.6, 2, "54% C 2s, 30% C 2p"], [22.9, 38.0, 2, "56% C 2s, 22% C 2p"], [25.6, 38.7, 2, "68% C 2s, 22% C 2p"], [65.5, 76.1, 6, "100% Ag 4p", "DFT's"], [103.2, 51.5, 2, "99% Ag 4s", "DFT's"], [278.8, 435.5, 12, "99% C 1s", "DFT's"]], "BEB_cross_section_Å²": {"8 eV": 0.363, "10 eV": 1.48, "12 eV": 2.58, "15 eV": 5.36, "20 eV": 10.1, "30 eV": 16.6, "50 eV": 21.6, "70 eV": 22.6, "100 eV": 21.8, "200 eV": 17.4, "500 eV": 10.3, "1000 eV": 6.27}, "its_peak": {"eV": 72, "Å²": 22.6}, "BEB_rate_coefficient_for_Maxwellian_electrons_m³_per_s": {"kT = 2 eV": 1.6e-15, "kT = 3 eV": 8.8e-15, "kT = 5 eV": 4.2e-14, "kT = 10 eV": 1.8e-13}, "agreement": "Its first level, at 7.25 eV, is 1% above ωB97M-V's vertical ionisation energy. Its peak is 13% above that on Hartree–Fock's levels, and its rate at kT = 3 eV is 3% above theirs."}, "in_ωB97M-V": {"dipole_moment_D": 4.22, "mean_polarisability_Å³": 16.1}, "atoms_in_ωB97X-D3(BJ)_Å": "Ag 0.000 0.000 0.000; C -0.548 -2.698 -1.849; C -1.588 -1.821 -2.308; C -3.015 -2.224 -2.561; C -1.050 -0.549 -2.453; C 0.355 -0.588 -2.054; C 0.631 -1.982 -1.707; H -0.677 -3.763 -1.637; H -3.584 -1.403 -3.024; H -3.534 -2.506 -1.628; H -3.072 -3.095 -3.236; H -1.567 0.329 -2.847; H 1.115 0.094 -2.450; H 1.613 -2.380 -1.445", "run_times": ["ωB97X-D3(BJ) relaxations of a neutral species, with its vibrations, and its single points in four functionals and with spin–orbit coupling, and its ions at that structure, its Hartree–Fock orbitals and its dipole in small fields, in PySCF (14 atoms): 946 s on 8 vCPUs (AMD EPYC).", "ωB97X-D3(BJ) single points of a neutral and its cation, with the neutral's Hartree–Fock orbitals and G0W0 levels, in PySCF (14 atoms): 74 s on 8 vCPUs (Intel Xeon)."]}